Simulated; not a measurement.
{"formula": "Tb3CuSnS7", "space_group": "P6_3", "property": "point defect", "of": {"defect": "Sb on Sn's site"}, "method": {"name": "r²SCAN supercell at one k-point, searched from several starting structures in PBEsol, corrected for its size, and set against HSE06's band edges", "program": "VASP 6.6.1, with our DFT code for the band edges and the permittivity, and pydefect 0.10.1 for the correction"}, "notes": ["Charges from +1 to −1 were calculated, in a supercell of 48 atoms whose images lie 9.8 Å apart. There, at one mean-value k-point, away from Γ, VASP relaxed eleven defect structures with PBEsol, and then, with r²SCAN, the best at each charge that the defect held. A relaxation stops, often at its first step in the second functional, once it is predicted to gain under 4 meV more in the first or 8 meV in the second, and that gain is counted. One that runs out of steps may have up to 50 meV left. The size correction (after Kumagai and Oba) uses a static permittivity of 14.5 to 15.6 by axis.", "The remaining notes are on the crystal's structure and ground state.", "Tb is calculated as trivalent, with its 4f electrons held in the core, so their moment and levels are left out. Its PAW file is pslibrary's, regenerated with an added f projector that was set by agreement with VASP.", "r²SCAN puts Cu's and Ag's filled d levels too high, so such a compound's gap is typically 0.6 to 1.1 eV too narrow, and can close.", "The ground state's values with spin–orbit coupling are our DFT code's without it, plus the changes that VASP finds in r²SCAN, since our DFT code can't add it with our PAW files that hold 4f electrons in the core."], "caution": "Some of these results are doubtful; see the notes after them.", "structure": {"cell": {"a": 9.756, "c": 6.251}, "sites": [["Tb", "6c", 0.1522, 0.3601, 0], ["Cu", "2a", 0, 0, 0.1122], ["Sn", "2b", "1/3", "2/3", 0.4342], ["S", "2b", "1/3", "2/3", 0.815], ["S", "6c", 0.0829, 0.5615, 0.2555], ["S", "6c", 0.1152, 0.2604, 0.5802]], "relaxed_in": "r²SCAN", "starting_structure": "a calculated one from the Materials Project"}, "values": {"host_band_gap_eV": 2.56, "stable_charges": [1, 0, -1], "transition_levels": [{"charges": "+1/0", "above_valence_band_eV": 1.27, "below_conduction_band_eV": 1.3}, {"charges": "0/-1", "above_valence_band_eV": 1.42, "below_conduction_band_eV": 1.14}], "formation_energy_with_fermi_level_at_valence_band_top_eV": {"+1": -0.24, "0": 1.02, "-1": 2.45}, "formation_energy_with_fermi_level_in_mid_gap_eV": 1.02, "growth_for_these_energies": {"favours_the_defect": "most", "chemical_potentials_from_elements_at_0_K_eV": {"Sb": -0.02, "Sn": -0.48}, "in_equilibrium_with": ["solid Sn₂S₃ from the Materials Project", "solid Tb₂S₃ from the Materials Project", "solid TbSb₃S₆ from OQMD"]}, "unpaired_electrons": {"+1": 0, "0": 1, "-1": 0}, "capture_of_a_carrier": {"charge_before": 1, "captures": "electron", "zero_phonon_line_eV": 1.29, "relaxation_energy_eV": 0.57, "mean_phonon_energy_meV": 36, "huang_rhys_factor": 15.7, "classical_barrier_to_nonradiative_capture_eV": 0.23, "emission_peak_if_radiative_eV": 0.72, "emission_width_at_300_K_eV": 0.44}}, "ground_state": {"method": "r²SCAN", "program": "our DFT code", "energy_above_hull_meV_per_atom": 1, "magnetic_order_without_4f_moments": "none"}, "notes_on_the_results": {"notes": ["Aligned by the mean electrostatic potential, HSE06's valence-band top lies 0.52 eV below r²SCAN's, and its conduction-band bottom 0.17 eV above r²SCAN's, whose gap is 1.88 eV with the supercell's settings. These values leave out spin–orbit coupling, which hardly changes the ground state's gap. The 4f electrons of Tb are held in the core, so any band edge, level or trapping that they would bring is left out. Unless it is said below, a deep level stays put while those edges move, so its depth changes by that edge's shift.", "At a charge of +1, it has 4 S at 2.37 Å, where Sn had 4 S at 2.40 Å. At a charge of 0, with one unpaired electron and 71% of the atoms' spin on three S and one Sb, it has 4 S at 2.44 to 2.56 Å, where Sn had 4 S at 2.40 Å. At a charge of −1, it has 4 S at 2.50 to 2.77 Å, where Sn had 4 S at 2.40 Å.", "These energies put the crystal 1 meV per atom above its competing phases of other formulas, which is within the functional's error, so it is taken as level with them, which narrows the chemical potentials' range or fixes them.", "At a charge of +1 the defect can capture an electron from the conduction-band bottom, which frees 1.29 eV. The atoms then move, by 2.5 amu^½ Å in mass-weighted distance, and give 0.57 eV to phonons, so the emission peaks at 0.72 eV. Of that relaxation, 0.13 eV is the correction for the cell's size, mostly for the ions' polarisation beyond it. The motion and its forces are only those within the cell. By the forces that set off that motion, the phonons' mean energy is 36 meV, and so the Huang–Rhys factor is 16. That makes the band 0.34 eV wide at half its height in the cold, and 0.44 eV at 300 K. The two states' parabolas cross 0.23 eV up, which is the classical barrier to capture without light. Any error in HSE06's gap passes into these energies. Stiff modes rule the phonons' mean energy, so the Huang–Rhys factor is a lower bound. The electron is taken from its band's edge, though by this method it first traps itself in this crystal, by perhaps 0.28 eV, which would lower the zero-phonon line by as much. In our tests in GaN, this method's emission peaks were 0.15 to 0.9 eV too low.", "With the Fermi level less than 0.24 eV above the valence-band top, or less than 0.12 eV below the conduction-band bottom, its energy is below zero, so it would form until it had pushed the Fermi level back.", "The charge 0 is stable by only 0.08 eV, which is within this method's error, so it may not be stable at all. Only the nearest neighbours are listed, so longer bonds may be left out. HSE06 often makes so wide a gap too narrow, by a few tenths of an eV or, in the widest, by over 2 eV, so levels may lie further from one edge or both than is given, and one just inside the true gap may be missed. The edges' error also passes into the formation energies of charged states, and of those with a shallow or localised carrier."], "on_the_method": {"known_error": "Twenty donors' levels were 0.15 eV from measured ones on average, but the seven deeper than 0.1 eV were 0.4 off and the worst 1.4; formation energies were 0.5 eV off for Schottky and Frenkel pairs, nearly all in halides, and a like calculation of neutral oxygen vacancies was 0.8 eV off."}}, "run_times": {"this_property": ["Our DFT code, r²SCAN single point (24 atoms, 36 k-points): 23 s on 4 vCPUs (AMD EPYC).", "Our DFT code, HSE06 single point with band energies (24 atoms, 36 k-points, bands at 1 k-point): 4.8 min on 16 vCPUs (AMD EPYC).", "Our DFT code, r²SCAN single point with band energies (24 atoms, 45 k-points, bands at 4 k-points): 35 s on 4 vCPUs (AMD EPYC).", "Our DFT code, r²SCAN DFPT Γ-point phonons, permittivity and Born charges with their ground state (24 atoms, 45 k-points, 288-point k-mesh for the field's response in a reduced basis): 32 min on 16 vCPUs (AMD EPYC).", "pydefect, finite-size charge corrections, 11 runs: 2 s each on 4 vCPUs (Intel Xeon), summing to 22 s.", "Its runs, timed or not, include those on the perfect crystal, and any on an element, but not those behind its hull of competing phases."]}}